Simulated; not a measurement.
{"material": "amorphous SiO₂/largely crystalline HfO₂ with an oxide layer of 75% Sc and 25% Zr", "family": "dipole layers between amorphous silica and largely crystalline hafnia", "design": {"dopant": "Sc", "codopant": "Zr", "share": 25}, "added_cations_1e14_per_cm2": {"Sc": 5.44, "Zr": 1.81}, "method": "Learned potentials made this structure. NEP89 quenched the two films, and PET-MAD relaxed them, and then, with every mass set to 25 u, melted the middle of the stack at 5000 K, held it at 3200 K for 4.5 ps, cooled it to 1400 K in 9 ps and then to 100 K, and relaxed it. r²SCAN at 500 eV (PAW, Γ point, dipole correction) then relaxed it for up to 12 steps, towards 0.12 eV/Å. Atoms tagged 0 stayed where the potentials put them, and those tagged 2 moved as one body. The undoped stacks' and crystalline oxides' values were calculated beforehand in the DFT code, with the same PAW files. A threshold shift is the vacuum step of a blank, which is the same stack with a layer of HfO₂, less this stack's.", "check_against_measurements": "This method missed its check: for six elements, differences between mean shifts were 0.32 V off, where 0.25 was allowed and predicting no change gives 0.44. That supports a large change's direction, and not its size. The other quantities are unchecked. Measured with Sc alone, in other stacks: −0.05 V for a whole film of its oxide, with fixed charge taken out (Adachi et al., ECS Transactions 11(4), 157, 2007). No measured shift was compared for Zr.", "limits": "There is no silicon channel, gate metal or fixed charge, and the layer was put at the interface by hand. The potentials have no explicit long-range electrostatics. PET-MAD's energies favour large dipoles more than r²SCAN's do, so it probably exaggerates differences between layers. The slab's free faces can set its gap. The melt's height is fixed by an assumed volume for each oxide, which the added thickness mostly repeats.", "note": "This is one small glass. Its step scatters from glass to glass by 0.6 to 1.2 V, depending on the layer, so only the mean of many is a prediction. A state's shares are as the DFT code divides it among the atoms, and another division would give other shares.", "zero_of_the_shifts": "The blank only adds HfO₂ to HfO₂, which should shift nothing, yet its vacuum step lies 0.26 ± 0.05 V from that of the stack with no layer, for an unknown cause. So the zero of these shifts is unsure by about that much, and those from the blank were mostly more negative than the measured ones. This layer's mean shift is negative from the blank and positive from the stack with no layer, so the calculation doesn't show which way it moves a threshold.", "threshold_shift_of_all_cells_V": {"mean": -0.124, "standard_error": 0.065, "cells": 127, "mean_from_the_stack_with_no_layer": 0.14}, "r2SCAN": {"vacuum_step_hafnia_less_silica_eV": -1.25, "slab_gap_eV": 4.522, "highest_filled_state_shares": {"O": 0.93, "Si": 0.01, "Hf": 0.02, "Sc": 0.03, "Zr": 0.01}, "lowest_empty_state_shares": {"O": 0.4, "Si": 0.0, "Hf": 0.55, "Sc": 0.04, "Zr": 0.01}, "threshold_shift_V": -0.44, "largest_force_left_eV_per_angstrom": 0.056, "dopants": {"Sc": {"effective_coordination_number": 4.96, "oxygen_bond_angstrom": 2.063, "share_of_its_oxygens_on_Si": 0.5, "share_of_its_oxygens_on_Hf": 0.38}, "Zr": {"effective_coordination_number": 4.97, "oxygen_bond_angstrom": 2.081, "share_of_its_oxygens_on_Si": 0.42, "share_of_its_oxygens_on_Hf": 0.17}}, "Si_O_Si_bridges": 41, "oxygens_on_one_Si": 14, "O_O_bonds": 0}, "structure_from_the_learned_potentials": {"cell_angstrom": [10.5, 10.5, 29.0], "elements": "O O O O O O O O O Si O O Si Si O Si Si Si O O O O O O O Si O O O O O Si O O O O O O O O O O Si Si Si O Si O O O Si O O O Si Si O O Si Si Si O Si O Si Si O O Si O Si Si O Hf O O O O O O O Hf Hf O O O Hf Hf O Hf O O O Hf Hf O Hf O O O Hf O O O O O O Hf O O O O Hf O O Hf O Hf Hf O O O O Hf O Hf O O O O O Hf O Hf Hf O Hf Hf O Hf O Hf O O Sc O Sc O Zr O O O Sc O O Zr Sc O O O O Sc Sc O O", "tags": "100100010010101110101101110110001101111000110010000000101110111110110000222121121221112121122211111112121211212221111122122112111222221221222122111111111111111111111", "positions_angstrom": [[1.228, 0.562, 10.503], [7.977, 2.748, 6.974], [0.426, 9.484, 7.556], [2.781, 9.786, 12.479], [2.584, 2.646, 5.846], [4.185, 0.449, 6.307], [9.515, 9.741, 5.369], [1.671, 5.554, 10.051], [2.039, 4.202, 7.873], [7.746, 1.691, 8.169], [0.022, 9.678, 12.361], [6.371, 1.012, 7.712], [2.505, 0.632, 9.5], [0.568, 9.525, 5.93], [6.002, 2.071, 16.002], [5.252, 4.939, 9.753], [1.491, 5.653, 11.694], [9.56, 9.828, 8.344], [5.81, 10.291, 10.454], [1.297, 8.131, 5.432], [8.485, 6.039, 10.297], [3.138, 9.664, 9.494], [8.597, 4.931, 5.732], [5.063, 7.536, 13.177], [7.451, 1.924, 9.758], [4.452, 2.429, 11.256], [0.085, 3.268, 6.344], [7.93, 5.825, 12.936], [5.309, 5.703, 11.208], [8.351, 9.051, 7.588], [9.152, 0.88, 8.174], [5.559, 10.349, 6.965], [3.747, 2.762, 12.642], [8.506, 8.099, 11.905], [2.138, 6.81, 7.608], [3.59, 1.424, 10.372], [9.606, 9.364, 9.877], [5.928, 1.919, 11.839], [1.506, 4.335, 12.623], [9.245, 4.48, 8.316], [2.243, 1.184, 7.999], [7.773, 6.522, 7.683], [8.883, 6.497, 11.824], [4.403, 6.945, 11.779], [9.147, 3.828, 6.808], [1.614, 5.299, 5.55], [3.935, 4.808, 16.046], [8.038, 7.598, 5.347], [1.598, 0.23, 5.597], [6.657, 4.666, 8.943], [1.607, 3.85, 6.354], [4.051, 5.562, 8.866], [10.165, 6.702, 6.712], [6.602, 9.758, 5.826], [6.866, 0.933, 10.915], [1.216, 6.734, 6.273], [1.074, 1.217, 13.13], [4.323, 7.422, 17.926], [4.709, 9.335, 9.717], [2.69, 1.112, 6.429], [9.381, 7.454, 15.995], [2.837, 6.582, 12.082], [9.17, 9.471, 11.432], [4.65, 8.007, 10.591], [1.418, 0.051, 12.049], [8.066, 5.465, 8.864], [4.738, 3.492, 10.128], [8.132, 0.216, 11.638], [8.619, 6.443, 6.311], [5.19, 9.317, 8.197], [2.451, 5.576, 8.621], [8.099, 9.102, 5.976], [5.553, 3.982, 21.836], [4.083, 7.483, 23.223], [2.788, 2.236, 23.598], [3.65, 3.561, 15.06], [5.23, 9.232, 23.649], [9.431, 5.887, 19.405], [6.918, 0.448, 17.907], [8.083, 3.984, 21.646], [4.25, 2.326, 19.528], [6.67, 5.732, 22.127], [1.419, 2.236, 22.123], [1.695, 2.301, 20.041], [9.436, 9.224, 19.829], [4.253, 4.188, 17.6], [1.42, 9.234, 22.121], [0.447, 5.504, 18.121], [10.481, 2.232, 23.65], [3.186, 0.524, 19.588], [1.684, 5.701, 19.913], [2.789, 9.237, 23.596], [2.787, 5.739, 23.597], [4.083, 0.482, 23.226], [8.27, 3.997, 19.494], [4.295, 0.494, 17.757], [3.043, 4.001, 19.506], [3.096, 8.884, 15.352], [10.394, 6.178, 16.286], [9.44, 2.255, 19.889], [5.558, 9.117, 18.068], [2.833, 7.484, 21.639], [1.688, 9.212, 19.983], [5.228, 5.732, 23.649], [1.738, 0.608, 18.229], [8.038, 5.735, 23.602], [6.801, 4.008, 18.081], [5.731, 2.208, 18.046], [0.303, 3.985, 21.837], [6.894, 9.266, 19.912], [0.304, 7.485, 21.836], [10.482, 9.234, 23.649], [9.334, 7.484, 23.229], [5.399, 5.545, 15.79], [10.296, 8.263, 14.904], [5.659, 5.781, 18.27], [6.926, 2.181, 19.874], [0.379, 9.375, 18.371], [4.082, 3.982, 23.227], [8.083, 0.484, 21.644], [9.695, 0.563, 18.04], [8.04, 2.236, 23.604], [8.085, 7.483, 21.644], [0.345, 2.234, 18.435], [1.491, 7.488, 18.024], [6.671, 2.234, 22.129], [4.235, 5.683, 19.736], [9.333, 8.145, 17.524], [3.546, 0.883, 14.623], [2.833, 0.485, 21.64], [5.555, 0.484, 21.837], [9.336, 0.483, 23.227], [0.304, 0.484, 21.833], [1.418, 5.736, 22.123], [3.009, 7.468, 19.496], [5.23, 2.233, 23.653], [6.671, 9.234, 22.126], [8.259, 0.484, 19.529], [5.557, 7.483, 21.836], [9.333, 3.984, 23.23], [8.039, 9.237, 23.602], [8.243, 7.579, 19.487], [2.831, 3.984, 21.642], [10.48, 5.734, 23.651], [2.054, 2.874, 13.864], [1.661, 3.868, 18.021], [1.704, 7.558, 15.897], [4.176, 9.238, 19.655], [4.303, 9.517, 13.956], [5.91, 0.255, 13.909], [5.697, 9.229, 16.05], [9.656, 3.851, 17.953], [6.608, 6.448, 14.302], [6.95, 5.745, 19.979], [6.83, 7.445, 18.061], [0.076, 10.496, 14.756], [6.922, 0.258, 15.691], [1.132, 1.597, 15.662], [7.909, 7.171, 15.472], [0.021, 6.359, 11.946], [1.021, 9.605, 16.426], [2.662, 0.349, 16.347], [5.029, 2.093, 14.221], [2.686, 5.823, 16.02], [8.784, 0.381, 15.038]]}, "structure_after_r2SCAN": {"cell_angstrom": [10.5, 10.5, 29.0], "elements": "O O O O O O O O O Si O O Si Si O Si Si Si O O O O O O O Si O O O O O Si O O O O O O O O O O Si Si Si O Si O O O Si O O O Si Si O O Si Si Si O Si O Si Si O O Si O Si Si O Hf O O O O O O O Hf Hf O O O Hf Hf O Hf O O O Hf Hf O Hf O O O Hf O O O O O O Hf O O O O Hf O O Hf O Hf Hf O O O O Hf O Hf O O O O O Hf O Hf Hf O Hf Hf O Hf O Hf O O Sc O Sc O Zr O O O Sc O O Zr Sc O O O O Sc Sc O O", "tags": "100100010010101110101101110110001101111000110010000000101110111110110000222121121221112121122211111112121211212221111122122112111222221221222122111111111111111111111", "positions_angstrom": [[1.188, 0.51, 10.403], [7.977, 2.748, 6.974], [0.426, 9.484, 7.556], [2.761, 9.775, 12.398], [2.584, 2.646, 5.846], [4.185, 0.449, 6.307], [9.515, 9.741, 5.369], [1.644, 5.571, 10.022], [2.039, 4.202, 7.873], [7.746, 1.691, 8.169], [-0.016, 9.757, 12.31], [6.371, 1.012, 7.712], [2.493, 0.569, 9.46], [0.568, 9.525, 5.93], [5.992, 2.295, 15.729], [5.239, 4.905, 9.723], [1.463, 5.722, 11.65], [9.56, 9.828, 8.344], [5.778, 10.277, 10.475], [1.297, 8.131, 5.432], [8.498, 6.084, 10.265], [3.125, 9.599, 9.471], [8.597, 4.931, 5.732], [5.058, 7.6, 13.069], [7.443, 1.927, 9.747], [4.401, 2.458, 11.11], [0.085, 3.268, 6.344], [7.965, 5.803, 12.862], [5.243, 5.609, 11.221], [8.351, 9.051, 7.588], [9.152, 0.88, 8.174], [5.559, 10.349, 6.965], [3.694, 2.931, 12.44], [8.459, 8.128, 11.904], [2.138, 6.81, 7.608], [3.566, 1.352, 10.349], [9.574, 9.337, 9.867], [5.879, 2.001, 11.735], [1.408, 4.415, 12.571], [9.245, 4.48, 8.316], [2.243, 1.184, 7.999], [7.773, 6.522, 7.683], [8.896, 6.543, 11.781], [4.386, 6.935, 11.716], [9.147, 3.828, 6.808], [1.614, 5.299, 5.55], [3.89, 5.008, 15.773], [8.038, 7.598, 5.347], [1.598, 0.23, 5.597], [6.657, 4.666, 8.943], [1.607, 3.85, 6.354], [4.051, 5.562, 8.866], [10.165, 6.702, 6.712], [6.602, 9.758, 5.826], [6.827, 0.945, 10.897], [1.216, 6.734, 6.273], [1.108, 1.285, 12.959], [4.257, 7.663, 17.641], [4.704, 9.31, 9.707], [2.69, 1.112, 6.429], [9.325, 7.666, 15.72], [2.823, 6.619, 12.03], [9.13, 9.494, 11.41], [4.702, 7.923, 10.484], [1.424, 0.05, 11.954], [8.066, 5.465, 8.864], [4.71, 3.422, 9.905], [8.095, 0.234, 11.614], [8.619, 6.443, 6.311], [5.19, 9.317, 8.197], [2.451, 5.576, 8.621], [8.099, 9.102, 5.976], [5.46, 4.225, 21.515], [3.99, 7.726, 22.902], [2.694, 2.479, 23.277], [3.657, 3.728, 14.828], [5.136, 9.475, 23.328], [9.339, 6.11, 19.11], [6.854, 0.667, 17.613], [7.989, 4.227, 21.325], [4.17, 2.571, 19.228], [6.576, 5.975, 21.806], [1.326, 2.478, 21.802], [1.603, 2.548, 19.709], [9.351, 9.462, 19.532], [4.17, 4.411, 17.331], [1.327, 9.477, 21.8], [0.353, 5.734, 17.83], [10.388, 2.475, 23.329], [3.116, 0.777, 19.293], [1.591, 5.936, 19.602], [2.695, 9.48, 23.275], [2.693, 5.981, 23.276], [3.99, 0.725, 22.905], [8.195, 4.229, 19.173], [4.245, 0.728, 17.472], [2.953, 4.238, 19.194], [3.08, 9.09, 15.251], [10.325, 6.386, 15.986], [9.363, 2.485, 19.536], [5.48, 9.345, 17.802], [2.74, 7.727, 21.318], [1.607, 9.43, 19.679], [5.135, 5.975, 23.328], [1.67, 0.82, 17.948], [7.944, 5.978, 23.282], [6.731, 4.241, 17.777], [5.664, 2.443, 17.758], [0.21, 4.228, 21.516], [6.805, 9.499, 19.598], [0.211, 7.728, 21.515], [10.388, 9.477, 23.328], [9.241, 7.727, 22.908], [5.367, 5.737, 15.582], [10.226, 8.492, 14.647], [5.58, 6.018, 17.973], [6.845, 2.413, 19.561], [0.306, 9.594, 18.087], [3.989, 4.224, 22.906], [7.99, 0.727, 21.323], [9.628, 0.775, 17.715], [7.946, 2.479, 23.283], [7.991, 7.726, 21.324], [0.278, 2.463, 18.068], [1.432, 7.703, 17.718], [6.577, 2.477, 21.808], [4.144, 5.917, 19.436], [9.28, 8.342, 17.25], [3.553, 1.046, 14.401], [2.74, 0.727, 21.319], [5.462, 0.727, 21.516], [9.242, 0.726, 22.906], [0.211, 0.727, 21.512], [1.325, 5.978, 21.802], [2.933, 7.698, 19.19], [5.136, 2.476, 23.332], [6.578, 9.476, 21.805], [8.199, 0.722, 19.213], [5.464, 7.726, 21.514], [9.24, 4.226, 22.909], [7.945, 9.479, 23.28], [8.161, 7.809, 19.181], [2.737, 4.227, 21.321], [10.387, 5.977, 23.33], [2.027, 2.954, 13.747], [1.582, 4.119, 17.692], [1.658, 7.76, 15.61], [4.091, 9.482, 19.358], [4.378, 9.629, 13.886], [5.921, 0.415, 13.688], [5.63, 9.449, 15.758], [9.572, 4.088, 17.631], [6.604, 6.541, 14.105], [6.864, 5.984, 19.664], [6.76, 7.68, 17.752], [0.009, 10.698, 14.525], [6.916, 0.482, 15.453], [1.088, 1.853, 15.461], [7.841, 7.43, 15.218], [0.031, 6.496, 11.889], [0.954, 9.821, 16.155], [2.615, 0.547, 16.096], [5.027, 2.269, 13.957], [2.664, 6.039, 15.686], [8.738, 0.664, 14.757]]}, "run_times": ["melt and quench of 2 cells with the learned potential PET-MAD, 64 runs (165 atoms): 1,986 to 4,777 s each on 4 vCPUs (AMD EPYC, Intel Xeon).", "r²SCAN relaxation, 128 runs (165 atoms): 116 to 967 s each on 16 vCPUs (AMD EPYC, Intel Xeon).", "HSE06 single point, 4 runs (165 atoms): 430 to 681 s each on 16 vCPUs (AMD EPYC)."]}